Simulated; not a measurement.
{"formula": "WMo3Te2S6", "space_group": "P-6m2", "property": "Seebeck coefficient against doping and temperature", "of": {"carriers": "holes"}, "method": {"name": "Boltzmann equation at a constant relaxation time, on HSE06's bands with spin–orbit coupling, as our own script fitted them to its levels and r²SCAN's", "program": "The DFT code and BoltzTraP2 26.3.1", "known_error": "In our tests on five undoped semimetals at 300 K, it had the wrong sign in two, and missed the measured coefficients by 8 to 79 μV/K, while it gave another, Fe₂VAl, a false gap of about 1 eV. In later tests with the DFT code on ScAs and WSi₂, whose bands overlap by over 1 eV, it had the right signs, and missed their small coefficients by up to 7 μV/K. In our tests on 16 doped crystals with gaps under 1 eV in r²SCAN, it missed 66 measured coefficients by 20 μV/K in the median, and nine in ten by under 70."}, "notes": ["BoltzTraP2 interpolated the bands from 142 k-points that symmetry leaves distinct, and misses further points near the edges by about 19 meV.", "Each mass is that of one parabolic band with as many holes and the same conductivity or Seebeck coefficient. Those are of the holes alone, and count the undoped crystal's own among them.", "While one sign of carrier conducts, the coefficient depends on how the relaxation time changes with energy, and not on its length. The second set of values has scattering in proportion to the density of states, which in doped crystals missed measurements by more, nearly always falling short, and sometimes had the wrong sign. Among undoped semimetals it had the measured sign in CoSi, NbP, NbAs, TaAs and ScAs, but on r²SCAN's bands not in Fe₂VAl.", "Doping only moves the Fermi level in the static crystal's bands, which is crude at 10²¹ per cm³. Phonon drag and polarons are left out, and whether the crystal can be so doped or so heated isn't calculated."], "caution": "Some of these results are doubtful; see the notes after them.", "structure": {"cell": {"a": 3.254, "c": 25.834}, "sites": [["W", "1a", 0, 0, 0], ["Mo", "1b", 0, 0, 0.5], ["Mo", "2h", "1/3", "2/3", 0.2387], ["Te", "2h", "1/3", "2/3", 0.4259], ["S", "2g", 0, 0, 0.1795], ["S", "2g", 0, 0, 0.2979], ["S", "2h", "1/3", "2/3", 0.0594]], "relaxed_in": "r²SCAN+rVV10", "starting_structure": "a calculated one from the Alexandria database"}, "values": {"seebeck_coefficient_microvolt_per_K": null}, "ground_state": {"method": "r²SCAN+rVV10", "program": "dft", "energy_above_hull_meV_per_atom": 63, "magnetic_order": "none"}, "notes_on_the_results": {"notes": ["The interpolation misses further points near the edges by about 19 meV, which is more than our check allows. So the figures are only a guide, and aren't counted as this crystal's values.", "The bands are r²SCAN's, corrected by a fit to HSE06's own levels at 35 k-points. Near the edges the fit misses a point that is left out of it by about 8 meV, on average.", "The bands have an overlap of 0.13 eV, against an overlap of 0.06 eV in r²SCAN with spin–orbit coupling. A narrow gap or an overlap can change much with the method, and these results with it. HSE06 was made self-consistent on a thin k-mesh, which can widen a narrow gap by about 0.05 eV.", "Within 0.3 eV of their top, the valence bands have maxima at M (3 valleys). Valleys with a barrier of under 15 meV between them count as one.", "If the real crystal has a gap, even HSE06 may leave it too narrow or closed, since the structure was relaxed without one, which can move the bonds that set it.", "The undoped crystal's own electrons and holes change the coefficient by 10 μV/K or more up to 10²⁰ per cm³ at 300 K, up to 10²⁰ at 600 K and up to 10²¹ at 900 K, and the second set's often at heavier doping and lower temperature too. Those values, of which some even have their sign reversed, hang on the overlap, and on giving electrons and holes the same relaxation time.", "The undoped values hang on the overlap, and the coefficient above all on the assumption that electrons and holes have the same relaxation time. At 300 and 600 K the two sets disagree even in its sign, so the bands alone don't settle it.", "The values without an axis are for grains of all orientations side by side. It can conduct under 5% as well along c as it does at best, so the coefficient there is of little use, and a few carriers of the other sign can set it.", "The highest power factor is sought among the dopings of 10¹⁷ to 10²¹ per cm³ that give the coefficient the carriers' own sign, and leave the Fermi level within 0.5 eV of the overlap. At 300, 600 and 900 K its coefficient is under 100 μV/K in size, so the carriers' own conduction of heat would leave a poor thermoelectric.", "The remaining notes are on the crystal's structure and ground state.", "The ground state's bands, in r²SCAN+rVV10, touch or overlap only slightly, and that functional can close a real gap."]}, "run_times": {"this_property": ["r²SCAN single point, 3 runs (12 atoms): from 7 s (49 k-points) to 40 s (450 k-points) on 4 vCPUs (Intel Xeon), summing to 76 s.", "r²SCAN single point with band energies, 2 runs (12 atoms, 288 k-points): 11 s (bands at 106 k-points) and 45 s (bands at 304 k-points) on 16 vCPUs.", "r²SCAN single point with band energies, 2 runs (12 atoms, 288 k-points): 32 s (bands at 8 k-points) and 54 s (bands at 49 k-points) on 4 vCPUs (Intel Xeon).", "r²SCAN+SOC single point with band energies, 6 runs (12 atoms, 338 k-points): from 20 s (bands at 5 k-points) to 78 s (bands at 14 k-points) on 16 vCPUs, summing to 5.2 min.", "Gaussian-process model of a hybrid's correction to the bands, 3 runs: 1 s each on 4 vCPUs (Intel Xeon), summing to 3 s.", "HSE06+SOC single point with band energies, 2 runs (12 atoms, 25 k-points, light settings): 7.0 min (bands at 12 k-points) and 8.2 min (bands at 18 k-points) on 16 vCPUs (Intel Xeon).", "BoltzTraP2, band interpolation and Boltzmann transport (12 atoms, 18 bands, 142 irreducible k-points): 5 s on 4 vCPUs (Intel Xeon).", "BoltzTraP2, band interpolation and search for valleys (12 atoms, 18 bands, 142 irreducible k-points): 4 s on 4 vCPUs (Intel Xeon).", "Together these used 5.9 vCPU-hours."]}}